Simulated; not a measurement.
{"formula": "HfZrN2", "space_group": "P6_3/mmc", "property": "surface energy and work function", "of": {"face": "(1 0 -1 0)", "termination": "Zr (out of ZrN2), with 2 N (out of ZrN2) at 0.92 Å and 2 Hf at 1.84 Å beneath it as cut"}, "method": {"name": "r²SCAN on a slab", "program": "dft", "known_error": "In our r²SCAN tests, work functions were 0.2 eV too low on average and up to 0.7 (37 faces of 16 crystals), and five elements' mean surface energies within 21% of measurement; compounds' are untested."}, "notes": ["The surface stress is rough: in our test on one face of a metal, it went from 0.8 to 1.9 N/m with the mesh and the thickness.", "The cut isn't flat, but goes round some atoms.", "The slab is bare and stoichiometric. A learned potential (PET-OMat) chose its cut and starting positions, from which r²SCAN relaxed it. A reconstruction may have been missed, and no other thickness was tried.", "The values leave out spin–orbit coupling."], "caution": "The crystal's structure or ground state is in some doubt; see the notes after the results.", "structure": {"cell": {"a": 3.193, "c": 10.766}, "sites": [["Hf", "2a", 0, 0, 0], ["Zr", "2c", "1/3", "2/3", 0.25], ["N", "4f", "1/3", "2/3", 0.6151]], "relaxed_in": "r²SCAN", "starting_structure": "a calculated one from the Alexandria database", "slab": {"atoms": 32, "thickness_A": 11.1, "surface_cell": {"a": 3.19, "b": 10.77, "gamma": 90.0}}}, "values": {"surface_energy_J_per_m2": 2.19, "work_function_eV": 3.12, "tensile_surface_stress_averaged_over_directions_N_per_m": 2.8, "outer_atoms_move_out_from_slab_middle_A": {"Zr": -0.23}}, "ground_state": {"method": "r²SCAN", "program": "dft", "energy_above_hull_meV_per_atom": 0, "magnetic_order": "none"}, "notes_on_the_results": {"notes": ["The cut breaks 23.3 Hf–Zr (3.26 Å), 11.6 Hf–Hf (3.19 Å), 11.6 Hf–N (2.22 Å), 11.6 Zr–N (2.35 Å) and 11.6 Zr–Zr (3.19 Å) bonds per nm², for the two new faces together.", "The remaining notes are on the crystal's structure and ground state.", "The ground state's bands, in r²SCAN, touch or overlap only slightly, and that functional can close a real gap."]}, "run_times": {"this_property": ["The learned potential PET-OMat, first guess at the structure, which DFT may not use (8 atoms): 11 s on 4 vCPUs (AMD EPYC).", "The learned potential PET-OMat, screening and relaxations of candidate slabs, 3 runs (at most 112 atoms): from 23 s (1 face) to 2.8 min (13 faces) on 16 vCPUs (AMD EPYC), summing to 4.1 min.", "r²SCAN relaxation in a fixed cell, 4 runs (cell with vacuum): from 20 s (16 atoms, 84 k-points, 6 steps) to 2.0 min (64 atoms, 24 k-points, 6 steps) on 16 vCPUs (AMD EPYC), summing to 4.3 min.", "r²SCAN single point, 6 runs: from 23 s (16 atoms, 170 k-points, cell with vacuum) to 2.0 min (64 atoms, 45 k-points, cell with vacuum) on 16 vCPUs (AMD EPYC), summing to 5.3 min.", "r²SCAN single point, 2 runs (8 atoms): 86 s (2,448 k-points) and 1.9 min (2,125 k-points) on 4 vCPUs (AMD EPYC).", "Together these used 3.9 vCPU-hours.", "These runs were for 4 cuts of its faces together."]}}